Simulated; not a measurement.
{"material": "Ce(111) on B-ended Ta₂B(001) (CuAl₂ structure)", "family": "metal films on borides", "design": {"metal": "Ce(111)", "substrate": "Ta2B(001):B"}, "method": "The DFT code. r²SCAN+rVV10 with PAW at 450 eV, with spin where the film is Fe, Co, Ni or Cr. A film of four planes (six for Ga, Sb and Bi) is strained to share a cell with the ceramic's slab, usually of up to 140 atoms. PET-MAD picks the best of 16 placings, and DFT relaxes the ceramic's upper half and the film's two nearest planes, with the rest of the film rigid. Each material's crystal and surface energy were calculated once beforehand, and aren't among a design's timed runs.", "check_against_measurements": {"summary": "The work of adhesion was compared with published wetting, mostly read at second hand (Samsonov 1973, Passerone 2006 and 2007, and others). Nearly all is of liquid drops, whose works were divided by 0.78, the median ratio of the liquids' measured tensions to the calculated surface energies. On 18 pairs, changes were 1.21 J/m² off, against 1.36 for predicting none. All 18 were calculated to wet fully, though 13 were measured at over 90°, perhaps on oxidised faces. Each value is then twice the metal's surface energy, whatever the substrate. With one disputed pair, Cu on TiB₂, the method is no better than predicting no change. The height is unchecked. Those pairs are all on TiB₂, ZrB₂ and HfB₂, so the other borides are unchecked, as are films of Sb, Bi and compounds.", "properties": {"work of adhesion": {"bar": "missed, with an error in a change of 1.21 J/m² where at most 0.45 was allowed, and 55% of signs right where 80% were needed", "least_change_taken_as_resolved": "1.3 J/m²"}}}, "no_result": "A structure did not settle.", "run_times": ["search of a film's placings with PET-MAD (112 atoms): 76 s on 16 vCPUs (AMD EPYC).", "r²SCAN+rVV10 relaxation of a slab, 11 runs (40 to 112 atoms): 4,836 to 7,157 s each on 16 vCPUs (Intel Xeon).", "r²SCAN+rVV10 relaxation of a slab (72 atoms): 160 s on 16 vCPUs (Intel Xeon)."]}